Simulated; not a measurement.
{"formula": "BaCuCr2O8", "space_group": "P-1", "property": "magnetic ground state among collinear orders", "method": {"name": "r²SCAN", "program": "dft", "known_error": "On insulators without a U in our tests, it told rightly whether a magnet has a net moment or is an antiferromagnet in 124 of 135, missed measured ordered moments by 0.4 μB on average, and gave an order to 9 of 22 that really have none. Its competing phases and elements may have used any of our builds. Put on one zero, their energies agreed within 0.13 meV per atom in nine of ten, but about one magnetic run in fifty ended in another state."}, "notes": ["The moments are spins alone, and a site's is that within a sphere whose radius is about 0.4 of its atom's shortest bond.", "A label such as O1 counts that element's sites, in the structure's order."], "caution": "Some of these results are doubtful; see the notes after them.", "structure": {"cell": {"a": 4.948, "b": 4.98, "c": 7.794, "alpha": 88.6, "beta": 71.89, "gamma": 62.12}, "sites": [["Ba", "1a", 0, 0, 0], ["Cu", "1g", 0, 0.5, 0.5], ["Cr", "2i", 0.4981, 0.2602, 0.729], ["O", "2i", 0.1445, 0.748, 0.3394], ["O", "2i", 0.2219, 0.5356, 0.6579], ["O", "2i", 0.3587, 0.3293, 0.953], ["O", "2i", 0.4634, 0.0714, 0.3232]], "relaxed_in": "r²SCAN", "starting_structure": "a calculated one from the Alexandria database"}, "values": {"magnetic_order": "ferromagnetic", "kind_of_order_is_decided_in_this_method": false, "net_moment_μB_per_formula_unit": 1.0, "magnetisation_T": 0.073, "site_moments_μB": {"Cu": 0.67, "O1": 0.05, "O2": 0.07}, "list_of_orders_from_another_structure_or_filling": [{"order": "parallel spins", "energy_meV_per_magnetic_atom": 0}, {"order": "spins opposed in none of the Cu–Cu pairs at 4.95 Å, none at 4.98 Å and all at 7.79 Å", "energy_meV_per_magnetic_atom": 0.0}, {"order": "spins opposed in none of the Cu–Cu pairs at 4.95 Å, all at 4.98 Å and none at 7.79 Å", "energy_meV_per_magnetic_atom": 1.2}, {"order": "spins opposed in none of the Cu–Cu pairs at 4.95 Å, all at 4.98 Å and all at 7.79 Å", "energy_meV_per_magnetic_atom": 1.2}, {"order": "spins opposed in all of the Cu–Cu pairs at 4.95 Å, all at 4.98 Å and none at 7.79 Å", "energy_meV_per_magnetic_atom": 1.5}]}, "ground_state": {"method": "r²SCAN", "program": "dft", "energy_above_hull_meV_per_atom": 36}, "notes_on_the_results": {"notes": ["Opposed spins lay about as low or lower in the rougher runs, and that order may not have been relaxed in the structure by which parallel spins then gained, so the kind of order isn't decided.", "By their coarse meshes of k-points, the list's energies can be several meV off.", "The runs in the list of orders had another structure, spin state or filling of the orbitals than the ground state, so their energies don't measure the coupling of its spins.", "The crystal's relaxation began in space group R-3 with 12 atoms in the primitive cell, and didn't keep that symmetry.", "This is the lowest state found from 28 collinear starts. The list's distances and energies, per Cu, are from rougher runs with fewer k-points, on one structure close to the final one. With the two compared states relaxed and with the full k-points, the best other state (spins opposed in all of the pairs at 4.95 Å, none at 4.98 Å and none at 7.79 Å) lies 1.3 meV per Cu higher. The list leaves out further states, from +1.5 up.", "The starting structure's symmetry leaves electrons in a partly filled degenerate level, so strains that split it were tried too, and led to this state.", "Parallel spins gain 202 meV per Cu on leaving the crystal's symmetry, under which the electrons share a degenerate level's orbitals equally. That comes from filling some of those orbitals rather than others, together with the distortion, and mostly from the filling if the atoms hardly move.", "Without a U, the gap in r²SCAN of a compound with moments on an open d shell can be several times too narrow."]}}